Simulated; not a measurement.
{"formula": "Rb2GeBr4", "space_group": "I4/mmm", "property": "effective masses", "method": {"name": "r²SCAN+rVV10 without spin–orbit coupling or phonons, as the bare bands' conductivity masses, averaged over each edge's carriers at 300 K", "program": "The DFT code and BoltzTraP2 26.3.1", "known_error": "In our tests against HSE06 with spin–orbit coupling, r²SCAN's mean masses were 8% off for the electrons of 12 semiconductors and 13% off for the holes of nine, which were mostly too light."}, "notes": ["A carrier's mass is the harmonic mean over directions.", "The distance to the next band is the least at one k-point, among the states within 0.1 eV of the edge.", "Values are capped at 50 mₑ. A heavier mass is only rough, and the interpolation's noise can make it far too light.", "Coordinates of k are in the reciprocal axes of the conventional cell.", "The remaining notes are on the crystal's structure and ground state.", "The gap of a halide in r²SCAN+rVV10 is typically 25 to 35% too narrow, by our tests."], "values": {"electron_mass_mₑ": 0.24, "electron_masses_by_direction_mₑ": {"in the ab plane": 0.16, "along c": 9.5}, "electron_density_of_states_mass_mₑ": 0.89, "effective_density_of_conduction_states_at_300_K_per_cm3": 2.1e+19, "conduction_bottom_at": "zone-boundary point k = (0.5, 0.5, 0)", "distance_to_the_next_conduction_band_eV": 0.0, "hole_mass_mₑ": 0.15, "hole_masses_by_direction_mₑ": {"in the ab plane": 0.097, "along c": "over 50"}, "hole_density_of_states_mass_mₑ": 0.59, "effective_density_of_valence_states_at_300_K_per_cm3": 1.1e+19, "valence_top_at": "zone-boundary point k = (0.5, 0.5, 0)", "distance_to_the_next_valence_band_eV": 1.95}, "structure": {"cell": {"a": 5.405, "c": 17.09}, "sites": [["Rb", "4e", 0, 0, 0.3605], ["Ge", "2a", 0, 0, 0], ["Br", "4c", 0, 0.5, 0], ["Br", "4e", 0, 0, 0.1637]], "relaxed_in": "r²SCAN+rVV10", "starting_structure": "a calculated one from the Open Quantum Materials Database"}, "ground_state": {"method": "r²SCAN+rVV10", "program": "dft", "energy_above_hull_meV_per_atom": 28, "magnetic_order": "none"}, "notes_on_the_results": {"notes": ["Holes, whose edge lies at the zone-boundary point k = (0.5, 0.5, 0): 0.097 mₑ in the ab plane and 1800 along c, with a harmonic mean of 0.15. Their density-of-states mass, with all bands and valleys, is 0.59 mₑ. At the edge's own wavevector, the next band lies 2.04 eV lower. Among the states within 0.1 eV of the edge, that vertical distance falls to about 1.95 eV."]}, "run_times": {"this_property": ["r²SCAN+rVV10 single point with band energies (7 atoms, 36 k-points, bands at 30 k-points): 10 s on 4 vCPUs (Intel Xeon).", "r²SCAN+rVV10 single point with band energies, 5 runs (7 atoms, 36 k-points): from 4 s (bands at 97 k-points) to 12 s (bands at 320 k-points) on 16 vCPUs, summing to 37 s.", "BoltzTraP2, band interpolation and Boltzmann transport (7 atoms, 3 bands, 615 irreducible k-points): 12 s on 4 vCPUs (AMD EPYC).", "Together these used 11 vCPU-minutes."]}}